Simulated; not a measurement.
{"formula": "CeNiBiH2", "space_group": "P6_3/mmc", "property": "Bader charges", "method": {"name": "r²SCAN, with Bader's analysis of the density", "program": "our DFT code", "known_error": "In our tests on over 100 crystals, our DFT code's and VASP's mean charges of an element differed by 0.01 e in the median, and by about 0.3 e at most, in perchlorates, where our DFT code's match a calculation with all the electrons."}, "notes": ["A Bader charge is not an oxidation state: in a salt it's usually smaller, and in an alloy it also counts how the atoms share the space.", "Our own script averages the atoms' charges, and gives any maximum of the density on a bond between two like atoms of a non-metal or metalloid to those atoms.", "Electrons between the atoms, as in an electride, count as an atom's unless the density has a maximum there.", "The values leave out spin–orbit coupling.", "The remaining notes are on the crystal's structure and ground state.", "r²SCAN leaves the 4f electron of trivalent Ce at the Fermi level, which can make an insulator a metal. A partly filled 4f shell has several states in r²SCAN, and a calculation can end in one that is up to 0.1 eV per atom above the lowest.", "r²SCAN can give a metal moments that are too large, or that the real one lacks, and can choose the wrong order."], "caution": "The crystal's structure or ground state is in some doubt; see the notes after the results.", "structure": {"cell": {"a": 4.46, "c": 8.747}, "sites": [["Ce", "2a", 0, 0, 0], ["Ni", "2c", "1/3", "2/3", 0.25], ["Bi", "2d", "1/3", "2/3", 0.75], ["H", "4f", "1/3", "2/3", 0.0697]], "relaxed_in": "r²SCAN", "starting_structure": "a calculated one, made by putting other elements into a structure from the Materials Project or the Crystallography Open Database and relaxing it with the learned potential PET-OMat"}, "values": {"mean_charges_e": {"Ce": 1.58, "Ni": -0.2, "Bi": -0.51, "H": -0.44}, "mean_basin_volumes_Å3": {"Ce": 21.0, "Ni": 13.9, "Bi": 27.6, "H": 6.4}}, "ground_state": {"method": "r²SCAN", "program": "our DFT code", "energy_above_hull_meV_per_atom": 11, "magnetic_order": "antiferromagnetic", "kind_of_order_is_decided_in_this_method": false}, "notes_on_the_results": {"notes": ["The remaining notes are on the crystal's structure and ground state.", "The magnetic order is undecided, since the states that were compared may fill their orbitals differently.", "Spin–orbit coupling takes the ground state's density of states at the Fermi level from 0.17 to 0.13 per eV per atom."]}, "run_times": {"this_property": ["Our DFT code, r²SCAN single point with Bader charges (20 atoms, 320 k-points, spin-polarised): 2.4 min on 16 vCPUs (Intel Xeon)."]}}